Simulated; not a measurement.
{"formula": "KUTiO5", "space_group": "C2/c", "property": "magnetic ground state among collinear orders", "method": {"name": "r²SCAN+U (U = 1 eV on uranium and 1.4 eV on Ti)", "program": "dft", "known_error": "On oxides and halides of Ce and uranium we have tested it on only two measured magnets, which are too few to give its error."}, "notes": ["The moments are spins alone, and a site's is that within a sphere whose radius is about 0.4 of its atom's shortest bond.", "The values with spin–orbit coupling rest on a further run, with no atom moved and the spins started along c. All the others leave it out. A small change in an actinide's spin doesn't show that the coupling matters little.", "The moments on uranium are the spins alone, without the orbital moment, which opposes the spin and is usually as large or larger. The real moments on uranium, and their order, may be quite different, or they may vanish.", "In our tests on UO₂, CeO₂ and CeF₃, the gap in r²SCAN+U was about 1 to 3 eV too narrow (against the measured gaps in Chen and Kaltsoyannis, J. Phys. Chem. C 126, 11426, 2022; Lukens et al., Chemical Science, 2023; and Itoh et al., Journal of Luminescence, 2009).", "With spin–orbit coupling a gap in r²SCAN+U is usually too narrow, so it needn't be nearer the real one than the gap without."], "caution": "Some of these results are doubtful; see the notes after them.", "structure": {"cell": {"a": 7.436, "b": 9.794, "c": 7.978, "beta": 114.96}, "sites": [["K", "4e", 0, 0.3323, 0.25], ["U", "4a", 0, 0, 0], ["Ti", "4e", 0, 0.6867, 0.25], ["O", "4e", 0, 0.0661, 0.25], ["O", "8f", 0.09, 0.2041, 0.6145], ["O", "8f", 0.1945, 0.4275, 0.9002]], "relaxed_in": "r²SCAN+U (U = 1 eV on uranium and 1.4 eV on Ti)", "starting_structure": "a calculated one from the Alexandria database"}, "values": {"magnetic_order": "antiferromagnetic", "kind_of_order_is_decided_in_this_method": true, "net_moment_μB_per_formula_unit": 0.0, "site_moments_μB": {"U": [0.9, -0.9]}, "with_spin_orbit": {"sizes_of_spin_moments_μB": {"U": 0.83}}, "without_it_on_the_same_k_points": {"sizes_of_spin_moments_μB": {"U": 0.9}}, "list_of_orders": [{"order": "spins opposed in all of the U–U pairs at 3.99 Å and half at 6.15 Å", "energy_meV_per_magnetic_atom": -4.6}, {"order": "spins opposed in all of the U–U pairs at 3.99 Å and all at 6.15 Å", "energy_meV_per_magnetic_atom": -4.6}, {"order": "the ground state's order (spins opposed in all of the U–U pairs at 3.99 Å and none at 6.15 Å)", "energy_meV_per_magnetic_atom": -4.5}, {"order": "spins opposed in half of the U–U pairs at 3.99 Å and none at 6.15 Å", "energy_meV_per_magnetic_atom": -2.2}, {"order": "parallel spins", "energy_meV_per_magnetic_atom": 0}]}, "ground_state": {"method": "r²SCAN+U", "program": "dft", "energy_above_hull_meV_per_atom": 34}, "notes_on_the_results": {"notes": ["By their coarse meshes of k-points, the list's energies can be several meV off.", "Spins are opposed in all of the U–U pairs at 3.99 Å. The spins form alternating (001) layers, 3.6 Å apart. The pairs that O bridges at over 140° are U–O–U at 3.99 Å (144°), all opposed.", "This is the lowest state found from nine collinear starts. The list's distances and energies, per U, are from rougher runs with fewer k-points, on the structure relaxed from parallel spins. With the full k-points, and relaxed only where that promised a gain, this state lies 4.5 meV per U below parallel spins. Relaxing this order promised next to no gain, so its structure is the one to which the parallel start relaxed. The list leaves out further states, from −2.2 up.", "The electrons with a U may settle in several states, and this is the lowest that a search found in this cell."]}}